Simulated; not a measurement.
{"formula": "Li2BiPaO6", "space_group": "R-3", "property": "orbital make-up of the electronic states", "method": {"name": "r²SCAN, with Löwdin's projections of the states", "program": "our DFT code", "known_error": "In our tests on 61 crystals, our DFT code and VASP agreed within 0.05 eV on a centre and 1 point on a share nine times in ten, but another choice of orbitals often changes a share by 10 to 60% of itself, and typically moves a centre by 0.1 eV, or by 0.3 for an early metal's d and 0.7 for a metal's p."}, "notes": ["Our DFT code projects the states on free atoms' orbitals, made orthogonal by Löwdin's method, and our own script averages over energy, so counts and shares are approximate.", "A shell's centre is the mean energy of the middle 80% of its filled states, over all its element's atoms, and its marks are the means around their 10% and 90% points. Its count includes its share of the bonds, so a formally empty shell has one too.", "What a shell has below the lowest energy that is counted, as in the 2s bands of N, O and F, is left out, so its count can be short.", "Energies are from the valence-band top, and states are counted down to −12 eV, or −17 for Bi 6s. A shell may have gaps between its marks, so its centre is a mean and needn't be a level. Weight in a distant band can pull a mark far out, and the centre too.", "In reality the 5f states of Pa are much changed by spin–orbit coupling and by correlation, which are left out, so their figures are only a rough guide.", "The shares of the highest filled and the lowest empty state are means over any states that are degenerate with them. Those within 0.3 eV can differ, since a flatter band nearby can outweigh that state.", "The rest of the states lies in shells that aren't named, such as most elements' outer s, or in no orbital, as between the atoms. Most metals' empty p shells aren't projected on, so their neighbours' counts and shares take in part of that weight.", "The d shell of Pa is wide enough to take in part of the neighbours' states, so its weight in the filled states can be too high.", "These states are calculated without spin–orbit coupling, which would split Bi 6p.", "The remaining notes are on the crystal's structure and ground state.", "Few compounds of Pa have been made, so a missing competing phase is likelier than usual.", "Where empty 5f levels set the gap, that in r²SCAN can be far narrower than a hybrid functional's, and we haven't tested it against measurement."], "values": {"filled_shells": {"Bi 6s": {"electrons_per_atom": 1.0, "centre_eV": -8.41, "lower_mark_eV": -12.0, "upper_mark_eV": -7.6}, "Bi 6p": {"electrons_per_atom": 1.1, "centre_eV": -3.96, "lower_mark_eV": -4.6, "upper_mark_eV": -2.5}, "Pa 6d": {"electrons_per_atom": 1.6, "centre_eV": -2.91, "lower_mark_eV": -4.4, "upper_mark_eV": -1.5}, "Pa 5f": {"electrons_per_atom": 1.5, "centre_eV": -1.61, "lower_mark_eV": -3.4, "upper_mark_eV": -0.8}, "O 2p": {"electrons_per_atom": 4.8, "centre_eV": -1.84, "lower_mark_eV": -4.0, "upper_mark_eV": -0.6}}, "shares_within_0.3_eV_of_the_valence_band_top_percent": {"O 2p": 91, "Pa 5f": 3, "the rest": 6}, "shares_within_0.3_eV_of_the_conduction_band_bottom_percent": {"O 2p": 39, "Bi 6s": 27, "Pa 5f": 20, "Pa 6d": 7, "the rest": 7}, "shares_of_the_highest_filled_state_percent": {"O 2p": 90, "Pa 5f": 3, "the rest": 7}, "shares_of_the_lowest_empty_state_percent": {"O 2p": 44, "Bi 6s": 33, "Pa 6d": 15, "the rest": 8}}, "structure": {"cell": {"a": 5.338, "c": 15.204}, "sites": [["Li", "6c", 0, 0, 0.285], ["Bi", "3a", 0, 0, 0], ["Pa", "3b", 0, 0, 0.5], ["O", "18f", 0.0028, 0.3568, 0.2552]], "relaxed_in": "r²SCAN", "starting_structure": "a calculated one from the Alexandria database"}, "ground_state": {"method": "r²SCAN", "program": "our DFT code", "energy_above_hull_meV_per_atom": 25, "magnetic_order": "none"}, "run_times": {"this_property": ["Our DFT code, r²SCAN single point with density of states (10 atoms, 6×6×6 k-mesh, 13×13×13 k-mesh for the density of states): 14 s on 16 vCPUs (Intel Xeon)."]}}